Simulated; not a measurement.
{"formula": "C9H8Br2O", "space_group": "P2_1/c", "property": "spin–orbit splittings at the band edges", "method": {"name": "r²SCAN with spin–orbit coupling", "program": "dft", "known_error": "In our tests on 11 semiconductors with no atom heavier than tellurium, r²SCAN's split-off energies were typically 5% under the measured ones (in Carrier and Wei, arXiv:cond-mat/0403409), while its gaps are usually too narrow, and its spin splittings have had only one test against measurement (Sakano et al., arXiv:1205.3005)."}, "notes": ["The bands, and so the gap, were made self-consistent with spin–orbit coupling, with no atom moved.", "The crystal has an inversion, which with time reversal keeps every level twofold, so no band's spins are split.", "Coordinates of k are in the reciprocal axes of the conventional cell.", "The remaining notes are on the crystal's structure and ground state.", "In a crystal of molecules, the gap in r²SCAN+rVV10 was typically 35 to 45% narrower than by G₀W₀ in our tests."], "structure": {"cell": {"a": 9.433, "b": 4.771, "c": 19.826, "beta": 95.39}, "sites": [["C", "4e", 0.0369, 0.0547, 0.4051], ["C", "4e", 0.105, 0.0084, 0.3383], ["C", "4e", 0.1572, 0.1704, 0.4542], ["C", "4e", 0.2214, 0.2254, 0.3419], ["C", "4e", 0.2526, 0.1847, 0.9085], ["C", "4e", 0.2943, 0.17, 0.79], ["C", "4e", 0.3598, 0.5099, 0.4249], ["C", "4e", 0.4018, 0.5261, 0.3054], ["C", "4e", 0.4336, 0.6099, 0.3723], ["H", "4e", -0.0154, 0.6307, 0.9225], ["H", "4e", -0.0039, 0.1657, 0.7425], ["H", "4e", 0.1217, 0.1941, 0.9935], ["H", "4e", 0.1533, 0.7017, 0.8422], ["H", "4e", 0.213, -0.0072, 0.48], ["H", "4e", 0.2677, 0.2361, 0.738], ["H", "4e", 0.3852, 0.5818, 0.4765], ["H", "4e", 0.46, 0.6125, 0.2656], ["O", "4e", 0.0114, 0.0213, 0.279], ["Br", "4e", 0.1198, 0.6671, 0.6092], ["Br", "4e", 0.4155, 0.1289, 0.6082]], "relaxed_in": "r²SCAN+rVV10", "starting_structure": "a measured one from the Crystallography Open Database"}, "values": {"r²SCAN_gap_without_the_coupling_eV": 4.02, "r²SCAN_gap_with_the_coupling_eV": 4.01, "valence_top_at": "near k = (0.5, 0.48, 0)", "conduction_bottom_at": "near k = (0.29, 0, −0.08)", "valence_spin_splitting_meV": 0, "valence_spin_splitting_coefficient_α_eV_Å": 0, "conduction_spin_splitting_meV": 0, "conduction_spin_splitting_coefficient_α_eV_Å": 0}, "ground_state": {"method": "r²SCAN+rVV10", "program": "dft", "energy_above_hull_meV_per_atom": 174, "magnetic_order": "none"}, "notes_on_the_results": {"notes": ["Without the coupling, neither edge is a threefold level that lies clear of the other bands, so no split-off energy is given.", "The remaining notes are on the crystal's structure and ground state.", "Its volume ends 6% smaller than in the measured structure from which it began. The calculation leaves out thermal and zero-point expansion."]}, "run_times": {"this_property": ["r²SCAN single point, 2 runs (80 atoms): 11 s (15 k-points) and 27 s (48 k-points) on 16 vCPUs (Intel Xeon).", "r²SCAN single point with band energies, 5 runs (80 atoms, 15 k-points): from 22 s (bands at 29 k-points) to 41 s (bands at 60 k-points) on 16 vCPUs (Intel Xeon), summing to 2.5 min.", "r²SCAN+SOC single point with band energies (80 atoms, 15 k-points, with a search for the band edges over many further k-points): 33 s on 16 vCPUs (Intel Xeon).", "Together these used 58 vCPU-minutes."]}}